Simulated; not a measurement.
{"material": "MoO₃ on ZrSSe", "family": "stacked monolayers of unlike semiconductors", "design": {"first": "ZrSSe", "second": "MoO3"}, "what": "The band offsets of one monolayer on another. The barrier for an electron is the second sheet's conduction edge less the first's, and for a hole the first's valence edge less the second's. Where a sheet's two faces are of different elements, the one named last faces the other sheet. A polar sheet's free structure may be given either way up. No sheet's stability was tested. Structures are Cartesian, in Å.", "method": "The programs are VASP 6.6.1 (our patched build r9) and our DFT code, both without spin polarisation. Each free sheet is relaxed in r²SCAN+rVV10 in VASP, within its structure type, after a rough relaxation in PBEsol. Its band edges against the vacuum are from HSE06 in VASP, plus a shift by spin–orbit coupling. Its r²SCAN edges, which are given for comparison, are also VASP's, without the coupling. For ZrSSe, the spin–orbit shift is from r²SCAN in VASP. The rise in the vacuum level across ZrSSe is from HSE06 in VASP, without the coupling. For MoO₃, the spin–orbit shift is from r²SCAN in VASP. A slightly strained common cell gives the spacing, the binding and the dipole that joining makes, which is added to the offsets. The stack is relaxed in r²SCAN+rVV10 in VASP, with no dipole correction, and then in our DFT code, with a dipole correction, to forces of 0.03 eV/Å. Its binding and dipole are from single points in r²SCAN+rVV10 in our DFT code, with a dipole correction and without spin–orbit coupling. The common cell stands for a twisted or incommensurate stack, on which the spacing and binding depend. The sheets' mixing of states and screening of each other are left out, as are excitons, and an alloy is one ordered cell. The check against measurements used only VASP, with spin–orbit shifts from r²SCAN, so the steps in our DFT code are untested against measurement.", "check_against_measurements": {"summary": "No barrier for electrons was scored against a measurement in this family. Five between dichalcogenides of Mo, W or Pt were missed by 0.07 eV on average (Baranowski 2017, Li 2021, Catanzaro 2023, Zhao 2024, Zhang 2025). The one that was found for another sheet, from MoS₂ into BN, is converted from two measurements for holes that disagree (Xing 2020, Huberich 2026), and the calculation is 1.3 eV under their mean. The barrier for holes failed its check, mostly through doubtful measurements that it missed by up to 2.8 eV, as from WSe₂ into SnS₂ (Zribi 2019). It was 0.4 to 0.5 eV too small into BN from three dichalcogenides (Ulstrup 2019, Sushko 2020, Magorrian 2022), and 0.4 too large from MoSe₂ into PbI₂ (Xiao 2020). From WS₂ into GaS it is 0.97 eV, against 0.58 for stoichiometric GaS and 0.92 for a sulphur-poor film (Lu 2021). The least change below is a guess from those misses. No binding energy was checked.", "properties": {"barrier for electrons": {"bar": "unchecked", "least_change_taken_as_resolved": "0.6 eV"}}, "failed": {"barrier for holes": "an error in a change of 1.12 eV, against a bar of 0.35 and 1.07 for predicting no change, mostly through three doubtful measurements among nine"}}, "caution": "Some of these results are doubtful; see the notes after them.", "first": {"name": "ZrSSe", "formula": "ZrSeS", "structure_type": "octahedra, like CdI₂", "edges_against_the_facing_vacuum_eV": {"r2SCAN": {"valence": -6.253, "conduction": -5.174}, "HSE06": {"valence": -6.505, "conduction": -5.016}, "HSE06_with_spin_orbit_shift": {"valence": -6.389, "conduction": -5.012}}, "edges_in_this_cell's_zone": ["Γ", "M"], "gap_eV": 1.376, "least_direct_gap_eV": 1.981, "vacuum_rise_from_far_to_facing_side_eV": 0.084, "before_relaxing": {"symbols": ["S", "Zr", "Se"], "cell": [[3.6751, 0.0, 0.0], [-1.83755, 3.18273, 0.0], [0.0, 0.0, 17.151943]], "positions": [[-0.0, 2.12182, 7.0], [0.0, 0.0, 8.450097], [1.83755, 1.06091, 10.151943]]}, "relaxed": {"symbols": ["S", "Zr", "Se"], "cell": [[3.73564, 0.0, 0.0], [-1.86782, 3.235159, 0.0], [0.0, 0.0, 17.006284]], "positions": [[-0.0, 2.156773, 7.0], [-0.0, 0.0, 8.38677], [1.86782, 1.078386, 10.006284]]}}, "second": {"name": "MoO3", "formula": "MoO3", "structure_type": "a double layer of distorted octahedra, as in α-MoO₃", "edges_against_the_facing_vacuum_eV": {"r2SCAN": {"valence": -8.872, "conduction": -6.752}, "HSE06": {"valence": -9.577, "conduction": -6.537}, "HSE06_with_spin_orbit_shift": {"valence": -9.576, "conduction": -6.539}}, "edges_in_this_cell's_zone": ["1.18 Å⁻¹ from Γ", "Γ"], "gap_eV": 3.037, "least_direct_gap_eV": 4.009, "vacuum_rise_from_far_to_facing_side_eV": 0.0, "before_relaxing": {"symbols": ["Mo", "O", "Mo", "O", "O", "O", "O", "O"], "cell": [[3.697, 0.0, 0.0], [0.0, 3.962, 0.0], [0.0, 0.0, 20.131664]], "positions": [[2.77275, 0.33677, 8.661814], [0.92425, 0.007528, 9.180178], [0.92425, 3.62523, 11.46985], [2.77275, 2.064598, 8.844766], [2.77275, 3.954472, 10.951486], [2.77275, 0.137878, 7.0], [0.92425, 1.897402, 11.286898], [0.92425, 3.824122, 13.131664]]}, "relaxed": {"symbols": ["Mo", "O", "Mo", "O", "O", "O", "O", "O"], "cell": [[3.667456, 0.0, 0.0], [0.0, 3.869042, 0.0], [0.0, 0.0, 20.28206]], "positions": [[2.750592, 0.274775, 8.664203], [0.916864, -0.008938, 9.208297], [0.916864, 3.594267, 11.617857], [2.750592, 2.016158, 8.907347], [2.750592, 3.877981, 11.073763], [2.750592, 0.137894, 7.0], [0.916864, 1.852884, 11.374713], [0.916864, 3.731148, 13.28206]]}}, "alignment": "type II or III, which this method doesn't settle. In the free sheets the conduction edge of MoO₃ is 0.15 eV below the valence edge of ZrSSe, and with the dipole it is 0.44 eV above", "barriers_from_first_into_second_eV": {"electron": -0.934, "hole": 2.595}, "stack": {"principal_strains": [[-0.0017, -0.0091], [0.0093, 0.0017]], "spacing_A": 2.864, "rigid_binding_meV_per_A2": 10.36, "rise_of_second_sheet_by_the_dipole_eV": 0.592, "before_relaxing": {"symbols": ["S", "Zr", "Se", "S", "Zr", "Se", "S", "Zr", "Se", "S", "Zr", "Se", "S", "Zr", "Se", "S", "Zr", "Se", "S", "Zr", "Se", "S", "Zr", "Se", "S", "Zr", "Se", "S", "Zr", "Se", "S", "Zr", "Se", "S", "Zr", "Se", "Mo", "O", "Mo", "O", "O", "O", "O", "O", "Mo", "O", "Mo", "O", "O", "O", "O", "O", "Mo", "O", "Mo", "O", "O", "O", "O", "O", "Mo", "O", "Mo", "O", "O", "O", "O", "O", "Mo", "O", "Mo", "O", "O", "O", "O", "O", "Mo", "O", "Mo", "O", "O", "O", "O", "O", "Mo", "O", "Mo", "O", "O", "O", "O", "O", "Mo", "O", "Mo", "O", "O", "O", "O", "O", "Mo", "O", "Mo", "O", "O", "O", "O", "O", "Mo", "O", "Mo", "O", "O", "O", "O", "O"], "cell": [[7.40341, 0.0, 0.0], [-0.0, 19.37811, 0.0], [0.0, 0.0, 26.276344]], "positions": [[3.701705, 2.153123, 7.0], [5.552557, 3.229685, 8.38677], [3.701705, 4.306247, 10.006284], [1.850852, 18.301548, 7.0], [3.701705, 0.0, 8.38677], [1.850853, 1.076562, 10.006284], [3.701704, 8.612493, 7.0], [5.552557, 9.689055, 8.38677], [3.701705, 10.765617, 10.006284], [1.850852, 5.382808, 7.0], [3.701705, 6.45937, 8.38677], [1.850853, 7.535932, 10.006284], [-0.0, 2.153123, 7.0], [1.850852, 3.229685, 8.38677], [0.0, 4.306247, 10.006284], [5.552557, 18.301548, 7.0], [0.0, 0.0, 8.38677], [5.552558, 1.076562, 10.006284], [3.701704, 15.071863, 7.0], [5.552557, 16.148425, 8.38677], [3.701705, 17.224987, 10.006284], [1.850852, 11.842178, 7.0], [3.701705, 12.91874, 8.38677], [1.850852, 13.995302, 10.006284], [-0.0, 8.612493, 7.0], [1.850852, 9.689055, 8.38677], [0.0, 10.765617, 10.006284], [5.552557, 5.382808, 7.0], [-0.0, 6.45937, 8.38677], [5.552558, 7.535932, 10.006284], [-1e-06, 15.071863, 7.0], [1.850852, 16.148425, 8.38677], [-0.0, 17.224987, 10.006284], [5.552557, 11.842178, 7.0], [-0.0, 12.91874, 8.38677], [5.552557, 13.995302, 10.006284], [3.086279, 0.445242, 17.612141], [1.235426, 19.539157, 17.068047], [1.235426, 3.77038, 14.658487], [3.086279, 2.189587, 17.368997], [3.086279, 4.054576, 15.202581], [3.086279, 0.308129, 19.276344], [1.235426, 2.026035, 14.901631], [1.235426, 3.907494, 12.994284], [3.086279, 4.320864, 17.612141], [1.235426, 4.036669, 17.068047], [1.235426, 7.646002, 14.658487], [3.086279, 6.065209, 17.368997], [3.086279, 7.930198, 15.202581], [3.086279, 4.183751, 19.276344], [1.235426, 5.901657, 14.901631], [1.235426, 7.783116, 12.994284], [3.086279, 8.196486, 17.612141], [1.235426, 7.912291, 17.068047], [1.235426, 11.521624, 14.658487], [3.086279, 9.940831, 17.368997], [3.086278, 11.80582, 15.202581], [3.086279, 8.059373, 19.276344], [1.235426, 9.777279, 14.901631], [1.235426, 11.658738, 12.994284], [3.086278, 12.072108, 17.612141], [1.235426, 11.787913, 17.068047], [1.235426, 15.397246, 14.658487], [3.086278, 13.816453, 17.368997], [3.086278, 15.681442, 15.202581], [3.086278, 11.934995, 19.276344], [1.235426, 13.652901, 14.901631], [1.235426, 15.53436, 12.994284], [3.086278, 15.94773, 17.612141], [1.235426, 15.663535, 17.068047], [1.235426, 19.272868, 14.658487], [3.086278, 17.692075, 17.368997], [3.086279, 0.178954, 15.202581], [3.086278, 15.810617, 19.276344], [1.235426, 17.528523, 14.901631], [1.235426, 19.409982, 12.994284], [6.787984, 0.445242, 17.612141], [4.937131, 19.539157, 17.068047], [4.937131, 3.77038, 14.658487], [6.787984, 2.189587, 17.368997], [6.787984, 4.054576, 15.202581], [6.787984, 0.308129, 19.276344], [4.937131, 2.026035, 14.901631], [4.937131, 3.907494, 12.994284], [6.787984, 4.320864, 17.612141], [4.937131, 4.036669, 17.068047], [4.937131, 7.646002, 14.658487], [6.787984, 6.065209, 17.368997], [6.787983, 7.930198, 15.202581], [6.787984, 4.183751, 19.276344], [4.937131, 5.901657, 14.901631], [4.937131, 7.783116, 12.994284], [6.787983, 8.196486, 17.612141], [4.937131, 7.912291, 17.068047], [4.937131, 11.521624, 14.658487], [6.787983, 9.940831, 17.368997], [6.787983, 11.80582, 15.202581], [6.787983, 8.059373, 19.276344], [4.937131, 9.777279, 14.901631], [4.937131, 11.658738, 12.994284], [6.787983, 12.072108, 17.612141], [4.937131, 11.787913, 17.068047], [4.937131, 15.397246, 14.658487], [6.787983, 13.816453, 17.368997], [6.787983, 15.681442, 15.202581], [6.787983, 11.934995, 19.276344], [4.937131, 13.652901, 14.901631], [4.937131, 15.53436, 12.994284], [6.787983, 15.94773, 17.612141], [4.937131, 15.663535, 17.068047], [4.937131, 19.272868, 14.658487], [6.787983, 17.692075, 17.368997], [6.787984, 0.178954, 15.202581], [6.787983, 15.810617, 19.276344], [4.937131, 17.528523, 14.901631], [4.937131, 19.409982, 12.994284]]}, "relaxed": {"symbols": ["S", "Zr", "Se", "S", "Zr", "Se", "S", "Zr", "Se", "S", "Zr", "Se", "S", "Zr", "Se", "S", "Zr", "Se", "S", "Zr", "Se", "S", "Zr", "Se", "S", "Zr", "Se", "S", "Zr", "Se", "S", "Zr", "Se", "S", "Zr", "Se", "Mo", "O", "Mo", "O", "O", "O", "O", "O", "Mo", "O", "Mo", "O", "O", "O", "O", "O", "Mo", "O", "Mo", "O", "O", "O", "O", "O", "Mo", "O", "Mo", "O", "O", "O", "O", "O", "Mo", "O", "Mo", "O", "O", "O", "O", "O", "Mo", "O", "Mo", "O", "O", "O", "O", "O", "Mo", "O", "Mo", "O", "O", "O", "O", "O", "Mo", "O", "Mo", "O", "O", "O", "O", "O", "Mo", "O", "Mo", "O", "O", "O", "O", "O", "Mo", "O", "Mo", "O", "O", "O", "O", "O"], "cell": [[7.40341, 0.0, 0.0], [0.0, 19.37811, 0.0], [0.0, 0.0, 26.28727]], "positions": [[3.870207, 2.195801, 7.113796], [5.721326, 3.368534, 8.428406], [3.864994, 4.521362, 9.999276], [2.020107, 18.405671, 7.295537], [3.870867, 0.141026, 8.659637], [2.025099, 1.332417, 10.206471], [3.8704, 8.783098, 6.941045], [5.720668, 9.831739, 8.369198], [3.86471, 10.806319, 10.062886], [2.023159, 5.457816, 6.933294], [3.874667, 6.599947, 8.282938], [2.029345, 7.645534, 9.926246], [7.571911, 2.195801, 7.113794], [2.019621, 3.368534, 8.428405], [7.566698, 4.521362, 9.999276], [5.721812, 18.405671, 7.295538], [0.169163, 0.141027, 8.659637], [5.726804, 1.332417, 10.206471], [3.870734, 15.262562, 7.299089], [5.721248, 16.28417, 8.736993], [3.866192, 17.404291, 10.342027], [2.022555, 12.065554, 7.123722], [3.874112, 13.054369, 8.592413], [2.02712, 14.063765, 10.266105], [7.572105, 8.783098, 6.941046], [2.018963, 9.831739, 8.369198], [7.566415, 10.806319, 10.062887], [5.724864, 5.457816, 6.933292], [0.17296, 6.599946, 8.282938], [5.73105, 7.645534, 9.926246], [7.57244, 15.262562, 7.299088], [2.019543, 16.28417, 8.736992], [7.567898, 17.404291, 10.342027], [5.72426, 12.065555, 7.123722], [0.172407, 13.054369, 8.592414], [5.728825, 14.063764, 10.266105], [3.005201, 0.385566, 17.573822], [1.155484, 0.108332, 17.052186], [1.179952, 3.707252, 14.643038], [3.010797, 2.121919, 17.323089], [3.023114, 3.97006, 15.168301], [3.004088, 0.250705, 19.233575], [1.161562, 1.963591, 14.883639], [1.20667, 3.832605, 12.97889], [3.021593, 4.257083, 17.545215], [1.168053, 3.98231, 17.018736], [1.135404, 7.589582, 14.643644], [3.010555, 5.993763, 17.300384], [2.994846, 7.84961, 15.17049], [3.023808, 4.117887, 19.204632], [1.157011, 5.842382, 14.854116], [1.103136, 7.751368, 12.982957], [2.99641, 8.129132, 17.541952], [1.14862, 7.854655, 17.013323], [1.17828, 11.47336, 14.658161], [3.007856, 9.86689, 17.313128], [3.022125, 11.731462, 15.187895], [2.993494, 7.972571, 19.20001], [1.160007, 9.727279, 14.869496], [1.203117, 11.641904, 12.997197], [3.02079, 12.005825, 17.559049], [1.167448, 11.73126, 17.031516], [1.150753, 15.350005, 14.684168], [3.01242, 13.745023, 17.340017], [3.004705, 15.60546, 15.213354], [3.022677, 11.841117, 19.216351], [1.159627, 13.603846, 14.895616], [1.140048, 15.516844, 13.022685], [3.00528, 15.88448, 17.582508], [1.155528, 15.607165, 17.05789], [1.15073, 19.213245, 14.674943], [3.007275, 17.623465, 17.354713], [3.004569, 0.097703, 15.199546], [3.004124, 15.726301, 19.240354], [1.156485, 17.472872, 14.929101], [1.141068, -0.04994, 13.009483], [6.706906, 0.385566, 17.573825], [4.85719, 0.108332, 17.052187], [4.881659, 3.707252, 14.643039], [6.712503, 2.121919, 17.323103], [6.724818, 3.970062, 15.168302], [6.705794, 0.250704, 19.233579], [4.863267, 1.963592, 14.88364], [4.908374, 3.832605, 12.978886], [6.723296, 4.257084, 17.545218], [4.869758, 3.982309, 17.018735], [4.83711, 7.589583, 14.643643], [6.712259, 5.993763, 17.30039], [6.696551, 7.84961, 15.17049], [6.725513, 4.117888, 19.204635], [4.858716, 5.842382, 14.854114], [4.80484, 7.751368, 12.982955], [6.698114, 8.129132, 17.541954], [4.850325, 7.854656, 17.013323], [4.879985, 11.473361, 14.65816], [6.709561, 9.866889, 17.313128], [6.723831, 11.731462, 15.187895], [6.6952, 7.972571, 19.200012], [4.861711, 9.72728, 14.869497], [4.904821, 11.641901, 12.997198], [6.722494, 12.005824, 17.559051], [4.869153, 11.73126, 17.031515], [4.852458, 15.350004, 14.684166], [6.714126, 13.745023, 17.340021], [6.706407, 15.60546, 15.213353], [6.724383, 11.841116, 19.21635], [4.861332, 13.603847, 14.895611], [4.841752, 15.516848, 13.02268], [6.706984, 15.88448, 17.582509], [4.857234, 15.607165, 17.057889], [4.852436, 19.213247, 14.674942], [6.70898, 17.623465, 17.354718], [6.706275, 0.097703, 15.199545], [6.705834, 15.726308, 19.240352], [4.85819, 17.472873, 14.9291], [4.842772, -0.049939, 13.009484]]}}, "notes_on_the_results": {"warnings": ["Whatever its alignment is said to be, the junction has next to no gap, by HSE06's or r²SCAN's edges or at the k-points of the strained stack. Electrons can then cross between the sheets, which the stack's coarse k-mesh counts badly, so the dipole, the barriers and the type of alignment are unreliable.", "MoO₃ isn't polar when free, but distorts in the stack. By our DFT code's single point on that sheet alone, the vacuum level then falls by 0.04 eV across it (3% of the smaller gap), from the first sheet's side to the second's. The dipole and the barriers leave that step out.", "In this cell ZrSSe ripples by 0.4 Å from crest to trough, in r²SCAN+rVV10. The spacing is between the faces' mean heights, and the binding is against the sheets held in that shape."]}, "run_times": ["relaxation in r²SCAN+rVV10, in our DFT code (116 atoms): 564 s on 16 vCPUs (Intel Xeon).", "single point in r²SCAN+rVV10, in our DFT code, 3 runs (36 to 116 atoms): 40 to 131 s each on 16 vCPUs (AMD EPYC, Intel Xeon)."]}